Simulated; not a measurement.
{"formula": "Ta3WS8", "space_group": "Imm2", "property": "orbital make-up of the electronic states", "method": {"name": "r²SCAN+rVV10, with Löwdin's projections of the states", "program": "our DFT code", "known_error": "In our tests on 61 crystals, our DFT code and VASP agreed within 0.05 eV on a centre and 1 point on a share nine times in ten, but another choice of orbitals often changes a share by 10 to 60% of itself, and typically moves a centre by 0.1 eV, or by 0.3 for an early metal's d and 0.7 for a metal's p."}, "notes": ["Our DFT code projects the states on free atoms' orbitals, made orthogonal by Löwdin's method, and our own script averages over energy, so counts and shares are approximate.", "A shell's centre is the mean energy of the middle 80% of its filled states, over all its element's atoms, and its marks are the means around their 10% and 90% points. Its count includes its share of the bonds, so a formally empty shell has one too.", "Energies are from the Fermi level, and states are counted down to −17 eV. A shell may have gaps between its marks, so its centre is a mean and needn't be a level. Weight in a distant band can pull a mark far out, and the centre too.", "Densities of states are of both spins, and are converged to about 5%, except beside narrow peaks and in dips. Those at the Fermi level are averaged over about 0.1 eV, so beside a steep edge they take in its tail.", "The rest of the states lies in shells that aren't named, such as most elements' outer s, or in no orbital, as between the atoms. Most metals' empty p shells aren't projected on, so their neighbours' counts and shares take in part of that weight.", "These states are calculated without spin–orbit coupling, which would split Ta 5d and W 5d.", "The remaining notes are on the crystal's structure and ground state.", "The magnetic orders were compared without spin–orbit coupling, which is strong on Ta, and can change which is lowest.", "r²SCAN+rVV10 can give a metal moments that are too large, or that the real one lacks, and can choose the wrong order."], "values": {"filled_shells": {"Ta 5d": {"electrons_per_atom": 3.8, "centre_eV": null, "lower_mark_eV": null, "upper_mark_eV": -0.4}, "W 5d": {"electrons_per_atom": 4.8, "centre_eV": null, "lower_mark_eV": null, "upper_mark_eV": -0.4}, "S 3p": {"electrons_per_atom": 4.4, "centre_eV": -3.34, "lower_mark_eV": -5.6, "upper_mark_eV": -1.3}}, "states_at_the_fermi_level_per_eV_per_atom": 0.21, "mean_states_per_eV_per_atom_in_ranges_from_the_fermi_level": {"−1.5 to 0 eV": 0.45, "−0.3 to 0 eV": 0.39, "0 to 0.3 eV": 0.32, "0 to 1.5 eV": 0.17}, "shares_at_the_fermi_level_percent": {"Ta 5d": 48, "W 5d": 26, "S 3p": 21, "the rest": 5}, "states_at_the_fermi_level_per_eV_per_atom_of_its_element": {"Ta 5d": 0.4, "W 5d": 0.66, "S 3p": 0.068}}, "structure": {"cell": {"a": 3.291, "b": 24.381, "c": 5.705}, "sites": [["Ta", "2a", 0, 0, 0], ["Ta", "4d", 0, 0.2499, 0.0033], ["W", "2b", 0, 0.5, 0.008], ["S", "4d", 0, 0.0622, 0.3424], ["S", "4d", 0, 0.1858, 0.6714], ["S", "4d", 0, 0.3143, 0.6717], ["S", "4d", 0, 0.4365, 0.3342]], "relaxed_in": "r²SCAN+rVV10", "starting_structure": "a calculated one from the Materials Project"}, "ground_state": {"method": "r²SCAN+rVV10", "program": "our DFT code", "energy_above_hull_meV_per_atom": 7, "magnetic_order": "antiferromagnetic"}, "notes_on_the_results": {"notes": ["Part of Ta 5d lies far down, among the s bands, which pull its lower mark down to −9.9 eV, and can pull its centre too, which comes out at −3.46 eV, so neither is given as a value.", "Part of W 5d lies far down, among the s bands, which pull its lower mark down to −8.6 eV, and can pull its centre too, which comes out at −3.19 eV, so neither is given as a value.", "Within 1.5 eV of the Fermi level the density of states, per eV and atom and averaged over about 0.1 eV, is highest (0.74) at −0.55 eV. It stays above half of that from −0.78 to −0.12 eV. Within 1.5 eV of the Fermi level it is lowest (0.014) at the upper end of that range.", "The remaining notes are on the crystal's structure and ground state.", "Spin–orbit coupling takes the ground state's density of states at the Fermi level from 0.21 to 0.26 per eV per atom."]}, "run_times": {"this_property": ["Our DFT code, r²SCAN+rVV10 single point with density of states, 2 runs (24 atoms, 484 k-points, 2,400-point k-mesh for the density of states, spin-polarised): 9.7 to 31 min each on 16 vCPUs (AMD EPYC)."]}}